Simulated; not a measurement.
{"material": "Fd-3m Pd₁₃Te₃(111) on P6₃/mmc Tl(0001)", "family": "joints between two conductors", "design": {"substrate": "Tl", "film": "Pd13Te3", "fit": 1}, "method": "One abrupt interface between two stoichiometric slabs in vacuum, at 0 K, with the film strained to the substrate. Indices are on the axes of each space group's standard setting. Each crystal was relaxed beforehand in r²SCAN+rVV10 in VASP. The learned potential PET-MAD ranked its faces and endings, and with D3 chose the arrangement, and but for magnetic metals and some other magnets set the film's thinning and inner displacements and each slab's far face, which DFT holds as they are. r²SCAN+rVV10 in our DFT code (PAW, 480 eV, dipole correction) relaxed up to 6 Å on each side of the interface, and the same atoms of each slab alone, for up to three pairs of endings. The values are those of the pair with the highest work of separation less the cost of its two cuts, which is the potential's less what the bare slabs gain in DFT.", "check_against_measurements": {"summary": "The works were compared with published values for 30 pairs. The 6 pairs of solid elements, whose values rest on estimated surface energies, were 0.27 J/m² off (root mean square), but the 24 of a metal on a carbide, nitride or boride, mostly measured as liquid drops and then raised by 28% (the median by which the solid metals' calculated surface energies exceed their liquids' measured surface tensions), were 1.3 J/m² too high on average, and their differences hardly beat predicting none (1.15 against 1.26 J/m²). The work functions of 41 faces, nearly all of elements, were 0.31 eV off, and 0.11 eV too low on average. Works between other compounds, and the distance, are unchecked. About a fifth of the library was added after this comparison: most of its magnets, ordered alloys and semimetals, every crystal of over 24 atoms, and those with Pr, Nd or a noble gas.", "properties": {"work of separation": {"bar": "missed, with an error in a change of 1.18 J/m², against a bar of 0.45 and 1.44 for predicting no change", "least_change_taken_as_resolved": "1.45 J/m²"}, "contact potential": {"bar": "missed, with an error in a change of 0.41 eV, against a bar of 0.30 and 0.82 for predicting no change", "least_change_taken_as_resolved": "0.45 eV"}}}, "warnings": ["Only those faces of Pd₁₃Te₃ that have small cells were tried, so it may have one of lower energy.", "Nothing tests how far the two crystals would react in time, or whether this interface could be grown. Other faces, endings or oxygen contents can give very different values."], "substrate": {"formula": "Tl", "space_group": "P6_3/mmc", "lattice_lengths_A": [3.499, 3.499, 5.533], "face": "(0001)", "cells_in_the_ending": 1, "outer_planes_before_relaxing": "Tl, Tl at 2.8 Å", "bare_work_function_eV": 3.67}, "film": {"formula": "Pd13Te3", "space_group": "Fd-3m", "lattice_lengths_A": [12.745, 12.745, 12.745], "face": "(111)", "cells_in_the_ending": 1, "outer_planes_before_relaxing": "Pd, Pd₄ at 1.0 Å, Pd₃Te at 1.8 Å, Pd₃Te at 2.8 Å (the cut goes through a plane of Pd₄, and leaves it partly filled, with Pd)", "on_the_relaxed_bare_face": "each element's outermost atom lies at a depth of 0.0 Å for Pd and 1.3 Å for Te", "note": "The lattice lengths are the unstrained crystal's, and the bare levels the strained film's.", "bare_work_function_eV": 4.65}, "fit": "1 cell of Pd₁₃Te₃(111) on 7 of Tl(0001), with [01-1] along [5-4-10], in 74.2 Å² and 99 atoms; the film is strained by +2.7% and +2.7% in the plane and −1.7% along its normal", "values": {"work_of_separation_J_per_m2": 2.32, "shortest_distance_across_A": 2.7, "contact_potential_eV": 0.98}, "standard_errors": {"work_of_separation_J_per_m2": 0.05}, "definitions": {"work_of_separation_J_per_m2": "The energy to part the interface into two relaxed slabs, with the film still strained.", "shortest_distance_across_A": "The shortest distance between an atom of the substrate and one of the film.", "contact_potential_eV": "The film's work function less the substrate's, on the bare faces that join.", "standard_errors": "Rough allowances for tied endings, a field in a slab, charge in r²SCAN's bands or a semimetal's gap on the k-mesh. They aren't statistical, and leave out the method's own error."}, "search": ["the learned potential PET-MAD, with D3's dispersion, relaxed 48 placings of 3 pairs of endings, and has a work of separation of 2.38 J/m² for this one", "Tl ends, before relaxing and in one cell of its face, in Tl, Tl at 2.8 Å", "Pd₁₃Te₃ ends, before relaxing and in one cell of its face, in Pd, Pd₄ at 1.0 Å, Pd₃Te at 1.8 Å, Pd₃Te at 2.8 Å (the cut goes through a plane of Pd₄, and leaves it partly filled, with Pd)"], "other_endings": ["in the same DFT with Pd₁₃Te₃ ending in Pd₄, Pd₃Te at 0.8 Å, Pd₃Te at 1.8 Å, Pd₃Te at 2.8 Å, which ranks 0.04 J/m² behind: contact potential +0.97 eV and work of separation 2.22 J/m², with a bare work function of 4.64 eV for Pd₁₃Te₃ and Pd–Tl nearest across (its joined cell's furthest atom, of Tl, moved 0.95 Å)", "in the same DFT with Pd₁₃Te₃ ending in Pd₄, PdTe₃ at 0.9 Å, Pd₄ at 1.8 Å, Pd₄ at 2.9 Å, which ranks 0.54 J/m² behind: contact potential +0.95 eV and work of separation 1.73 J/m², with a bare work function of 4.62 eV for Pd₁₃Te₃ and Pd–Tl nearest across (its joined cell's furthest atom, of Tl, moved 1.00 Å)", "another pair of endings ties with the first, in this ranking or in the potential's alone, so its values could have come first"], "bonding": "shortest distance across 2.70 Å (Pd–Tl, the film's atom first); contacts within 1.17 times their covalent radii and 0.7 Å of both atoms' shortest: Pd–Tl 31.0 per nm² at 2.70–3.28 Å", "structure": {"cell_A": [[-1.749, 9.09, 0.0], [-6.998, -6.06, 0.0], [0.0, 0.0, 40.32]], "symbols": "Tl Tl Tl Tl Tl Tl Tl Tl Tl Tl Tl Tl Tl Tl Tl Tl Tl Tl Tl Tl Tl Tl Tl Tl Tl Tl Tl Tl Tl Tl Tl Tl Tl Tl Tl Pd Pd Pd Pd Te Te Te Pd Pd Pd Pd Pd Pd Pd Pd Pd Pd Pd Te Pd Pd Pd Te Te Pd Pd Pd Pd Pd Pd Pd Pd Pd Pd Pd Pd Te Te Te Pd Pd Pd Pd Pd Pd Pd Pd Pd Pd Pd Te Pd Pd Pd Te Te Pd Pd Pd Pd Pd Pd Pd Pd", "substrate_atoms": 35, "positions_from_the_learned_potential_A": [[-3.5, -2.02, 6.99], [-5.25, -1.01, 9.8], [-3.5, -2.02, 12.56], [-5.26, -1.05, 16.39], [-3.69, -2.56, 19.04], [-5.25, 1.01, 6.99], [-7.0, 2.02, 9.8], [-5.25, 1.01, 12.56], [-6.94, 1.85, 15.29], [-5.12, 1.4, 19.05], [-1.75, 1.01, 6.99], [-3.5, 2.02, 9.8], [-1.75, 1.01, 12.56], [-3.66, 1.95, 15.36], [-2.34, 0.37, 17.94], [-3.5, 4.04, 6.99], [-5.25, 5.05, 9.8], [-3.5, 4.04, 12.56], [-5.29, 5.22, 15.28], [-3.45, 4.08, 17.95], [-7.0, 4.04, 6.99], [-7.0, -4.04, 9.8], [-7.0, 4.04, 12.56], [-7.21, -4.04, 15.37], [-7.04, 4.03, 17.66], [-7.0, -2.02, 6.99], [-1.75, 5.05, 9.8], [-7.0, -2.02, 12.56], [-1.64, 4.97, 15.31], [-7.27, -2.43, 18.7], [-1.75, 7.07, 6.99], [-1.75, -1.01, 9.8], [-1.75, 7.07, 12.56], [-1.65, -1.17, 15.33], [-8.23, 0.71, 18.15], [-6.35, 3.64, 33.33], [-2.15, 2.18, 33.33], [-2.98, 6.54, 33.33], [-0.32, 0.08, 32.63], [-1.16, 4.62, 32.76], [-4.72, 1.56, 32.76], [-3.84, -2.93, 32.76], [-3.02, -0.44, 32.04], [-7.28, 1.03, 32.04], [-6.42, -3.39, 32.04], [-3.82, 4.11, 31.9], [-6.69, 3.56, 30.77], [-2.87, 6.87, 30.77], [-1.91, 1.91, 30.77], [-5.57, -0.93, 30.85], [-3.74, -3.06, 30.18], [-1.33, 4.59, 30.18], [-4.65, 1.71, 30.17], [-0.33, 0.07, 30.05], [-2.97, -0.44, 29.17], [-6.44, -3.45, 29.17], [-7.31, 1.07, 29.17], [-3.82, 4.11, 29.16], [-5.57, -0.94, 28.24], [-2.17, 2.2, 28.16], [-6.29, 3.63, 28.16], [-3.0, 6.49, 28.16], [-0.32, 0.07, 27.56], [-0.95, 4.67, 27.45], [-4.77, 1.34, 27.45], [-3.99, -2.78, 27.45], [-3.82, 4.11, 26.42], [-2.8, -0.41, 26.34], [-7.42, 1.19, 26.34], [-6.5, -3.61, 26.34], [-5.57, -0.94, 25.54], [-6.45, 3.6, 25.54], [-2.95, 6.63, 25.54], [-2.07, 2.09, 25.54], [-1.34, 4.57, 24.7], [-3.74, -3.03, 24.76], [-4.64, 1.67, 24.74], [-0.32, 0.08, 24.72], [-3.07, -0.48, 23.61], [-6.34, -3.24, 23.68], [-7.13, 0.86, 23.65], [-3.9, 4.1, 23.68], [-1.95, 2.06, 22.89], [-6.59, 3.54, 22.92], [-2.85, 6.66, 22.94], [-5.48, -0.95, 22.9], [-1.03, 4.64, 21.78], [-4.64, 1.51, 21.89], [-3.81, -2.96, 21.91], [-0.37, 0.01, 22.04], [-3.61, 4.03, 21.22], [-7.36, 1.24, 20.94], [-2.74, -0.44, 20.85], [-6.43, -3.71, 21.03], [-5.55, -0.98, 20.34], [-6.08, 3.75, 20.24], [-2.94, 6.37, 20.23], [-2.17, 2.17, 20.09], [-0.12, 0.09, 19.45]], "relaxed_positions_A": [[-3.5, -2.02, 6.99], [-5.25, -1.01, 9.8], [-3.5, -2.02, 12.56], [-5.26, -0.97, 16.44], [-3.69, -2.6, 19.06], [-5.25, 1.01, 6.99], [-7.0, 2.02, 9.8], [-5.25, 1.01, 12.56], [-6.88, 1.93, 15.25], [-5.1, 1.4, 19.11], [-1.75, 1.01, 6.99], [-3.5, 2.02, 9.8], [-1.75, 1.01, 12.56], [-3.57, 1.99, 15.28], [-2.38, 0.33, 17.93], [-3.5, 4.04, 6.99], [-5.25, 5.05, 9.8], [-3.5, 4.04, 12.56], [-5.28, 5.3, 15.28], [-3.52, 4.03, 17.86], [-7.0, 4.04, 6.99], [-7.0, -4.04, 9.8], [-7.0, 4.04, 12.56], [-7.19, -3.99, 15.35], [-7.05, 4.08, 17.64], [-7.0, -2.02, 6.99], [-1.75, 5.05, 9.8], [-7.0, -2.02, 12.56], [-1.6, 5.06, 15.32], [-7.37, -2.43, 18.72], [-1.75, 7.07, 6.99], [-1.75, -1.01, 9.8], [-1.75, 7.07, 12.56], [-1.6, -1.13, 15.31], [-8.18, 0.72, 18.11], [-6.36, 3.62, 33.31], [-2.17, 2.16, 33.32], [-3.0, 6.52, 33.32], [-0.34, 0.06, 32.62], [-1.18, 4.6, 32.75], [-4.73, 1.54, 32.75], [-3.86, -2.95, 32.75], [-3.03, -0.46, 32.03], [-7.3, 1.01, 32.03], [-6.44, -3.41, 32.03], [-3.84, 4.09, 31.89], [-6.7, 3.54, 30.76], [-2.89, 6.85, 30.76], [-1.92, 1.89, 30.76], [-5.58, -0.96, 30.84], [-3.75, -3.08, 30.16], [-1.34, 4.57, 30.17], [-4.67, 1.69, 30.16], [-0.34, 0.05, 30.04], [-2.98, -0.46, 29.16], [-6.46, -3.47, 29.16], [-7.32, 1.05, 29.16], [-3.83, 4.09, 29.15], [-5.59, -0.96, 28.23], [-2.19, 2.18, 28.15], [-6.31, 3.61, 28.15], [-3.02, 6.47, 28.15], [-0.34, 0.05, 27.55], [-0.97, 4.65, 27.44], [-4.79, 1.32, 27.44], [-4.01, -2.8, 27.44], [-3.84, 4.09, 26.41], [-2.82, -0.43, 26.33], [-7.44, 1.17, 26.33], [-6.51, -3.63, 26.33], [-5.59, -0.96, 25.53], [-6.47, 3.58, 25.53], [-2.96, 6.61, 25.53], [-2.09, 2.07, 25.53], [-1.35, 4.56, 24.68], [-3.73, -3.06, 24.75], [-4.66, 1.64, 24.73], [-0.35, 0.07, 24.67], [-3.1, -0.48, 23.59], [-6.34, -3.26, 23.68], [-7.13, 0.85, 23.63], [-3.91, 4.06, 23.63], [-1.93, 2.06, 22.91], [-6.61, 3.53, 22.92], [-2.86, 6.65, 22.93], [-5.5, -0.98, 22.89], [-1.03, 4.65, 21.77], [-4.63, 1.53, 21.91], [-3.81, -2.96, 21.91], [-0.38, -0.01, 21.99], [-3.57, 4.08, 21.17], [-7.33, 1.25, 20.92], [-2.77, -0.47, 20.83], [-6.45, -3.73, 21.02], [-5.56, -1.02, 20.31], [-6.07, 3.77, 20.24], [-2.91, 6.42, 20.19], [-2.2, 2.11, 20.12], [-0.14, 0.07, 19.4]], "largest_force_eV_per_A": 0.028}, "run_times": ["structure search with the learned potential PET-MAD and D3 (99 atoms): 272 s on 16 vCPUs (AMD EPYC).", "r²SCAN+rVV10 relaxation of a slab in our DFT code, 7 runs (35 to 99 atoms): 26 to 297 s each on 16 vCPUs (AMD EPYC, Intel Xeon).", "r²SCAN+rVV10 single point of a slab in our DFT code, 7 runs (35 to 99 atoms): 46 to 459 s each on 16 vCPUs (AMD EPYC, Intel Xeon)."]}